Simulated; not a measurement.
{"formula": "Mg2MnF6", "space_group": "P-31m", "property": "band gap and magnetic moments under pressure", "method": {"name": "r²SCAN+U (U = 1.7 eV on Mn), from cells of slightly less and more volume with the shape and atoms relaxed, at 0 K", "program": "dft", "known_error": "In our tests of r²SCAN on nine mostly stiff crystals without moments, the gap's dE/d ln V was on average 1.0 eV from the measured one and its dE/dP 7 meV per GPa, though a soft crystal's error per GPa can be many times that, and those tests say nothing of a magnet's slopes."}, "notes": ["The remaining notes are on the crystal's structure and ground state.", "In our tests on five chlorides and bromides, the gap in r²SCAN with a U was up to 1.5 eV too narrow. We have tested no fluoride, whose gap may be several eV too narrow.", "r²SCAN+U can choose the wrong magnetic order, or give one to a crystal that really has none."], "caution": "Some of these results are doubtful; see the notes after them.", "values": {"gap_slope_with_pressure_meV_per_GPa": -8.7, "gap_slope_with_log_volume_eV": 0.81, "least_direct_gap_slope_with_log_volume_eV": 0.81, "log_moment_slope_with_log_volume": 0.0, "hydrostatic_bulk_modulus_GPa": 93.2}, "structure": {"cell": {"a": 5.127, "c": 4.545}, "sites": [["Mg", "2c", "1/3", "2/3", 0], ["Mn", "1b", 0, 0, 0.5], ["F", "6k", 0.3454, 0, 0.2315]], "relaxed_in": "r²SCAN+U (U = 1.7 eV on Mn)", "starting_structure": "a calculated one from the Alexandria database"}, "ground_state": {"method": "r²SCAN+U", "program": "dft", "energy_above_hull_meV_per_atom": 23, "band_gap_eV": 5.05, "magnetic_order": "antiferromagnetic", "kind_of_order_is_decided_in_this_method": false}, "notes_on_the_results": {"notes": ["With 2% less and more volume (steps of 0.02 in ln V), and the shape and atoms relaxed, in the same magnetic order, the pressure changes by +1.94 and −1.79 GPa, which is a bulk modulus of 93.2 GPa. Each 1% of volume changes a by 0.23% and c by 0.53%.", "The r²SCAN+U gap changes by −16 meV when squeezed and by +16 meV when stretched, so dE/d ln V is 0.81 eV and dE/dP is −8.7 meV per GPa.", "The gap stays direct, so the least direct gap has nearly the same slope.", "The integral of the spin density's size, which is 0.56 μB per atom, changes by 0.00% when squeezed and by 0.00% when stretched, so d ln m/d ln V is 0.00.", "A slope of under 1 eV in the volume is within the method's error, so even its sign is unsure.", "The remaining notes are on the crystal's structure and ground state.", "The magnetic order is undecided, since the lowest states are too close to rank with confidence.", "The gap depends on the order: in r²SCAN+U and on the same k-points, another state, with a net moment of 5.0 μB per formula unit, has a gap that is 0.42 eV narrower."]}, "run_times": {"this_property": ["r²SCAN+U relaxation in a fixed cell, 5 runs (18 atoms, 256 k-points, spin-polarised): from 11 s (1 step) to 17 s (4 steps) on 16 vCPUs (AMD EPYC), summing to 65 s.", "r²SCAN+U single point with band energies, 3 runs (18 atoms, 256 k-points, bands at 24 k-points, spin-polarised): 10 to 11 s each on 16 vCPUs (AMD EPYC), summing to 32 s.", "Together these used 26 vCPU-minutes."]}}